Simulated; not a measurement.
{"formula": "AgIn2PSe2", "space_group": "I-4m2", "property": "point defect", "of": {"defect": "Ag vacancy"}, "method": {"name": "DD-RSH-CAM supercell at one k-point, with the atoms held where r²SCAN+rVV10 left them after a search in PBEsol, and corrected for its size", "program": "VASP 6.6.1, with our DFT code for the band gap and the permittivities, and pydefect 0.10.1 for the correction", "known_error": "This sort of defect wasn't checked systematically, but donors' levels deeper than 0.1 eV were 0.4 eV from measured ones on average, and anion vacancies' 0.2 eV."}, "notes": ["Those differ slightly, which adds to the error of any difference between the runs, and can by itself fail a check.", "Charges from +1 to −1 were calculated, in a supercell of 54 atoms whose images lie 12.5 Å apart. There, at one mean-value k-point, away from Γ, VASP relaxed eight defect structures with PBEsol, and then, with r²SCAN+rVV10, the best at each charge that the defect held. A relaxation stops, often at its first step in the second functional, once it is predicted to gain under 4 meV more in the first or 8 meV in the second, and that gain is counted. One that runs out of steps may have up to 50 meV left. The size correction (after Kumagai and Oba) uses a static permittivity of 10.1 to 11.3 by axis, from our DFT code's perturbation theory with r²SCAN. That functional gives this crystal a direct gap of only 0.37 eV, so the permittivity is a rough one, from a coarse k-mesh that avoids the points of high symmetry.", "Only the nearest neighbours are listed, so longer bonds may be left out.", "The remaining notes are on the crystal's structure and ground state.", "r²SCAN+rVV10 puts Cu's and Ag's filled d levels too high, so such a compound's gap is typically 0.6 to 1.1 eV too narrow, and can close."], "caution": "Some of these results are doubtful; see the notes after them.", "values": {"host_band_gap_eV": 1.11, "stable_charges": [1, 0, -1], "transition_levels": [{"charges": "+1/0", "above_valence_band_eV": 0.02, "below_conduction_band_eV": 1.09}, {"charges": "0/-1", "above_valence_band_eV": 0.06, "below_conduction_band_eV": 1.05, "kind": "shallow acceptor"}]}, "structure": {"cell": {"a": 4.18, "c": 18.456}, "sites": [["Ag", "2a", 0, 0, 0], ["In", "4e", 0, 0, 0.3289], ["P", "2c", 0, 0.5, 0.25], ["Se", "4f", 0, 0.5, 0.5865]], "relaxed_in": "r²SCAN+rVV10", "starting_structure": "a calculated one, made by putting other elements into a structure from the Materials Project or the Crystallography Open Database and relaxing it with the learned potential PET-OMat"}, "ground_state": {"method": "r²SCAN+rVV10", "program": "our DFT code", "energy_above_hull_meV_per_atom": 16, "magnetic_order": "none"}, "notes_on_the_results": {"notes": ["VASP then ran DD-RSH-CAM on three of the defect's structures and on the perfect cell, with the atoms held. Those are the states that were stable in r²SCAN or might become so, and the hybrid hasn't tested any other charge. The valence-band top is the perfect cell's highest level, moved by r²SCAN's step from its k-point to the true top, and the gap of 1.1 eV is DD-RSH-CAM's by our DFT code. DD-RSH-CAM's share of exact exchange falls from 100% at short range to 11% at long range, which is the inverse of the crystal's electronic permittivity, and is half way between at 0.4 Å.", "As the Fermi level rises through the gap, the defect's charge goes from +1 to 0, then −1. (+1/0) lies 0.02 eV above the valence-band top and 1.09 eV below the conduction-band bottom. (0/−1) is shallow: no deeper state of its hole was found, and a hydrogen-like model with a calculated band mass of 0.53 free-electron masses binds it by roughly 0.06 eV.", "Counting from the valence-band top, the study from r²SCAN+rVV10's energies, in HSE06's gap of 0.9 eV, has (0/−1) shallow, about 0.06 eV from the valence-band top by a hydrogen-like model.", "At a charge of −1, its 4 nearest Se (at first 2.63 Å away) move about 0.25 Å inwards. At a charge of +1, one Se atom nearby moves 1.1 Å towards the site, and then has 1 Se at 2.45 Å and 2 In at 2.80 Å, while one other Se atom moves 0.6 Å towards the site.", "In DD-RSH-CAM some of the charge is in a band at a charge of 0, so that state is left out.", "These further numbers aren't settled. A state at a charge of 0 isn't counted, since some of the charge is in a band. If it is counted, then by DD-RSH-CAM's own states, at +1, 0 and −1, (0/−1) lies 0.11 eV above the valence-band top. The energy of so spread a hole depends on the cell. At its one k-point, the perfect crystal's highest filled level lies 0.19 eV below the valence-band top, and the hole gains up to 0.18 eV by exchange with itself.", "A shallow level's depth isn't the hybrid's own, since the model takes its mass and permittivity from the study in r²SCAN. The level (+1/0) lies so near the valence-band top that the charge +1 may not be stable."]}, "run_times": {"this_property": ["Our DFT code, r²SCAN DFPT permittivity and Born charges with their ground state (6 atoms, 243 k-points, further k-points of its own for the field's response): 28 s on 16 vCPUs (AMD EPYC).", "Our DFT code, RPA@r²SCAN dielectric matrix at one q-point with its ground state (6 atoms, 9 k-points, 673 empty bands, 150 eV screening cutoff): 22 s on 16 vCPUs (AMD EPYC).", "Our DFT code, DD-RSH-CAM single point (6 atoms, 147 k-points): 56 s on 16 vCPUs (AMD EPYC).", "Our DFT code, r²SCAN single point, 2 runs (6 atoms): 8 s (64 k-points) and 12 s (243 k-points) on 4 vCPUs (AMD EPYC).", "Our DFT code, r²SCAN single point with band energies, 4 runs (6 atoms): from 8 s (147 k-points, bands at 4 k-points) to 20 s (144 k-points, bands at 92 k-points) on 4 vCPUs (AMD EPYC), summing to 49 s.", "Our DFT code, HSE06 single point, 2 runs (6 atoms, 147 k-points): 35 to 42 s each on 16 vCPUs (AMD EPYC).", "Our DFT code, r²SCAN DFPT permittivity and Born charges with their ground state (6 atoms, 64 k-points): 3.1 min on 4 vCPUs (AMD EPYC).", "Our DFT code, r²SCAN DFPT Γ-point phonons with their ground state (6 atoms, 64 k-points): 12 min on 4 vCPUs (AMD EPYC).", "pydefect, finite-size charge corrections, 11 runs: 2 to 3 s each on 4 vCPUs (AMD EPYC), summing to 23 s.", "Its runs, timed or not, include those on the perfect crystal, and the semilocal search for the defect's structures."]}}